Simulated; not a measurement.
{"series": "One layer on ZrSSe (S–Zr–Se from the bottom), antiparallel, on a common lattice", "what_changes": "the upper layer", "about": "These values are gathered from the members' own records, and the series may have further members that aren't given here. A pair of members is compared in the methods that have both. The methods disagree on it if two put it in opposite orders, each by more than any stated margin, and it's otherwise too close to tell if one is within that margin. Signs are counted likewise. A percentage is null where the mean size is within the margin. Agreement between methods doesn't show that they're right.", "quantities": [{"quantity": "the size of the change in the potential's step between the two hollow stackings, in mV", "methods_and_checks": ["Plane-wave PAW DFT in VASP, for free-standing layers with static nuclei, each in its method's own structure. Any values in HSE06 or the RPA are instead single points on the r²SCAN+rVV10 structures. Each layer's type of structure is assumed, and it may never have been made in that form. r²SCAN+rVV10's steps are 10% off measured ones in bilayers and 20% in thicker stacks, for BN and dichalcogenides. It puts MoS₂'s above those of WS₂, MoSe₂ and WSe₂, where the one study of all four puts it lowest. Barriers, binding energies and gaps weren't checked against measurements, and the one wall's width that was is 51% too large. "], "members": [{"member": "ZrSSe (Se–Zr–S from the bottom)", "r²SCAN+rVV10": 142.5, "LDA": 255.4, "HSE06-D3(BJ)": 124.8}, {"member": "ZrSSe (S–Zr–Se from the bottom)", "r²SCAN+rVV10": 77.9, "LDA": 160.2, "HSE06-D3(BJ)": 60.6}], "agreement": {"margin": 1.0, "all methods": {"on_each_member's_sign": {"agree": 2, "disagree": 0}, "on_each_pair's_order": {"agree": 1, "disagree": 0}}, "LDA against r²SCAN+rVV10": {"on_each_member's_sign": {"agree": 2, "disagree": 0}, "on_each_pair's_order": {"agree": 1, "disagree": 0}, "mean_difference": 97.6, "mean_absolute_difference_as_percent_of_the_mean_size": 88.6, "mean_absolute_difference_in_changes_between_members_as_percent_of_their_mean_size": 47.4}, "HSE06-D3(BJ) against r²SCAN+rVV10": {"on_each_member's_sign": {"agree": 2, "disagree": 0}, "on_each_pair's_order": {"agree": 1, "disagree": 0}, "mean_difference": -17.5, "mean_absolute_difference_as_percent_of_the_mean_size": 15.9, "mean_absolute_difference_in_changes_between_members_as_percent_of_their_mean_size": 0.6}}}, {"quantity": "the barrier to sliding out of the lower hollow, in meV per cell"}, {"quantity": "the binding energy, in meV/Å²"}, {"quantity": "the spacing in the lower hollow, in Å", "methods_and_checks": ["Plane-wave PAW DFT in VASP, for free-standing layers with static nuclei, each in its method's own structure. Any values in HSE06 or the RPA are instead single points on the r²SCAN+rVV10 structures. Each layer's type of structure is assumed, and it may never have been made in that form. r²SCAN+rVV10's steps are 10% off measured ones in bilayers and 20% in thicker stacks, for BN and dichalcogenides. It puts MoS₂'s above those of WS₂, MoSe₂ and WSe₂, where the one study of all four puts it lowest. Barriers, binding energies and gaps weren't checked against measurements, and the one wall's width that was is 51% too large. "], "members": [{"member": "ZrSSe (Se–Zr–S from the bottom)", "r²SCAN+rVV10": 3.168, "LDA": 2.921}, {"member": "ZrSSe (S–Zr–Se from the bottom)", "r²SCAN+rVV10": 3.118, "LDA": 2.899}], "agreement": {"margin": 0.005, "all methods": {"on_each_member's_sign": {"agree": 2, "disagree": 0}, "on_each_pair's_order": {"agree": 1, "disagree": 0}}, "LDA against r²SCAN+rVV10": {"on_each_member's_sign": {"agree": 2, "disagree": 0}, "on_each_pair's_order": {"agree": 1, "disagree": 0}, "mean_difference": -0.233, "mean_absolute_difference_as_percent_of_the_mean_size": 7.4, "mean_absolute_difference_in_changes_between_members_as_percent_of_their_mean_size": 56.0}}}, {"quantity": "the gap in the hollow that is lower in r²SCAN+rVV10, in eV", "methods_and_checks": ["Plane-wave PAW DFT in VASP, for free-standing layers with static nuclei, each in its method's own structure. Any values in HSE06 or the RPA are instead single points on the r²SCAN+rVV10 structures. Each layer's type of structure is assumed, and it may never have been made in that form. r²SCAN+rVV10's steps are 10% off measured ones in bilayers and 20% in thicker stacks, for BN and dichalcogenides. It puts MoS₂'s above those of WS₂, MoSe₂ and WSe₂, where the one study of all four puts it lowest. Barriers, binding energies and gaps weren't checked against measurements, and the one wall's width that was is 51% too large. "], "members": [{"member": "ZrSSe (Se–Zr–S from the bottom)", "r²SCAN+rVV10": 0.993, "LDA": 0.362, "HSE06": 1.401}, {"member": "ZrSSe (S–Zr–Se from the bottom)", "r²SCAN+rVV10": 0.965, "LDA": 0.36, "HSE06": 1.384}], "agreement": {"margin": 0.02, "all methods": {"on_each_member's_sign": {"agree": 2, "disagree": 0}, "on_each_pair's_order": {"agree": 0, "disagree": 0, "too_close_to_tell": 1}}, "LDA against r²SCAN+rVV10": {"on_each_member's_sign": {"agree": 2, "disagree": 0}, "on_each_pair's_order": {"agree": 0, "disagree": 0, "too_close_to_tell": 1}, "mean_difference": -0.618, "mean_absolute_difference_as_percent_of_the_mean_size": 63.1, "mean_absolute_difference_in_changes_between_members_as_percent_of_their_mean_size": 92.9}, "HSE06 against r²SCAN+rVV10": {"on_each_member's_sign": {"agree": 2, "disagree": 0}, "on_each_pair's_order": {"agree": 0, "disagree": 0, "too_close_to_tell": 1}, "mean_difference": 0.413, "mean_absolute_difference_as_percent_of_the_mean_size": 42.2, "mean_absolute_difference_in_changes_between_members_as_percent_of_their_mean_size": 39.3}}}]}